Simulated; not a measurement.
{"formula": "Cs2KAsCl6", "space_group": "Fm-3m", "property": "spin–orbit splittings at the band edges", "method": {"name": "r²SCAN with spin–orbit coupling", "program": "dft", "known_error": "In our tests on 11 semiconductors with no atom heavier than tellurium, r²SCAN's split-off energies were typically 5% under the measured ones (in Carrier and Wei, arXiv:cond-mat/0403409), while its gaps are usually too narrow, and its spin splittings have had only one test against measurement (Sakano et al., arXiv:1205.3005)."}, "notes": ["The bands, and so the gap, were made self-consistent with spin–orbit coupling, with no atom moved.", "The crystal has an inversion, which with time reversal keeps every level twofold, so no band's spins are split.", "The remaining notes are on the crystal's structure and ground state.", "The gap of a halide in r²SCAN+rVV10 is typically 25 to 35% too narrow, by our tests."], "values": {"r²SCAN_gap_without_the_coupling_eV": 3.71, "r²SCAN_gap_with_the_coupling_eV": 3.68, "valence_top_at": "L", "conduction_bottom_at": "L", "valence_spin_splitting_meV": 0, "valence_spin_splitting_coefficient_α_eV_Å": 0, "conduction_spin_splitting_meV": 0, "conduction_spin_splitting_coefficient_α_eV_Å": 0}, "structure": {"cell": {"a": 10.813}, "sites": [["Cs", "8c", 0.25, 0.25, 0.25], ["K", "4a", 0, 0, 0], ["As", "4b", 0.5, 0.5, 0.5], ["Cl", "24e", 0.2701, 0, 0]], "relaxed_in": "r²SCAN+rVV10", "starting_structure": "a calculated one from the Open Quantum Materials Database"}, "ground_state": {"method": "r²SCAN+rVV10", "program": "dft", "energy_above_hull_meV_per_atom": 32, "magnetic_order": "none"}, "notes_on_the_results": {"notes": ["Without the coupling, neither edge is a threefold level that lies clear of the other bands, so no split-off energy is given."]}, "run_times": {"this_property": ["r²SCAN single point, 2 runs (10 atoms): 10 s (3×3×3 k-mesh) and 12 s (5×5×5 k-mesh) on 4 vCPUs (Intel Xeon).", "r²SCAN single point with band energies, 2 runs (10 atoms, 3×3×3 k-mesh): 9 s (bands at 3 k-points) and 15 s (bands at 22 k-points) on 4 vCPUs (Intel Xeon).", "r²SCAN+SOC single point with band energies (10 atoms, 3×3×3 k-mesh, with a search for the band edges over many further k-points): 5 s on 16 vCPUs (Intel Xeon).", "Together these used 4.4 vCPU-minutes."]}}